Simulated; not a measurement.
{"formula": "HfGa", "space_group": "I4_1/amd", "property": "Bader charges", "method": {"name": "r²SCAN, with Bader's analysis of the density", "program": "our DFT code", "known_error": "In our tests on over 100 crystals, our DFT code's and VASP's mean charges of an element differed by 0.01 e in the median, and by about 0.3 e at most, in perchlorates, where our DFT code's match a calculation with all the electrons."}, "notes": ["A Bader charge is not an oxidation state: in a salt it's usually smaller, and in an alloy it also counts how the atoms share the space.", "Our own script averages the atoms' charges, and gives any maximum of the density on a bond between two like atoms of a non-metal or metalloid to those atoms.", "Electrons between the atoms, as in an electride, count as an atom's unless the density has a maximum there.", "The values leave out spin–orbit coupling."], "structure": {"origin_choice": 2, "cell": {"a": 3.821, "c": 20.182}, "sites": [["Hf", "8e", 0, 0.25, 0.0727], ["Ga", "8e", 0, 0.25, 0.21]], "relaxed_in": "r²SCAN", "starting_structure": "a calculated one from the Alexandria database"}, "values": {"mean_charges_e": {"Hf": 1.36, "Ga": -1.36}, "mean_basin_volumes_Å3": {"Hf": 16.1, "Ga": 20.7}}, "ground_state": {"method": "r²SCAN", "program": "our DFT code", "energy_above_hull_meV_per_atom": 0, "magnetic_order": "none"}, "run_times": {"this_property": ["Our DFT code, r²SCAN single point with Bader charges (8 atoms, 675 k-points): 48 s on 4 vCPUs (Intel Xeon)."]}}